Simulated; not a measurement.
{"formula": "Rb3La3ZrSe8", "space_group": "R-3m", "property": "effective masses", "method": {"name": "r²SCAN+rVV10 without spin–orbit coupling or phonons, as the bare bands' conductivity masses, averaged over each edge's carriers at 300 K", "program": "The DFT code and BoltzTraP2 26.3.1", "known_error": "In our tests against HSE06 with spin–orbit coupling, r²SCAN's mean masses were 8% off for the electrons of 12 semiconductors and 13% off for the holes of nine, which were mostly too light."}, "notes": ["A carrier's mass is the harmonic mean over directions.", "The distance to the next band is the least at one k-point, among the states within 0.1 eV of the edge.", "Spin–orbit coupling splits a degenerate valence top, and can make the holes' density-of-states mass lighter.", "The remaining notes are on the crystal's structure and ground state.", "The gap in r²SCAN+rVV10 is typically 20 to 30% too narrow, by our tests."], "values": {"electron_mass_mₑ": 0.82, "electron_masses_by_direction_mₑ": {"in the ab plane": 0.62, "along c": 2.1}, "electron_density_of_states_mass_mₑ": 0.86, "effective_density_of_conduction_states_at_300_K_per_cm3": 2e+19, "conduction_bottom_at": "Γ", "distance_to_the_next_conduction_band_eV": 0.24, "hole_mass_mₑ": 1.1, "hole_masses_by_direction_mₑ": {"in the ab plane": 0.77, "along c": 8.2}, "hole_density_of_states_mass_mₑ": 2.3, "effective_density_of_valence_states_at_300_K_per_cm3": 8.6e+19, "valence_top_at": "Γ", "distance_to_the_next_valence_band_eV": 0.0}, "structure": {"cell": {"a": 8.611, "c": 24.04}, "sites": [["Rb", "9d", 0.5, 0, 0.5], ["La", "9e", 0.5, 0, 0], ["Zr", "3a", 0, 0, 0], ["Se", "6c", 0, 0, 0.2645], ["Se", "18h", 0.1524, 0.8476, 0.0638]], "relaxed_in": "r²SCAN+rVV10", "starting_structure": "a calculated one from the Alexandria database"}, "ground_state": {"method": "r²SCAN+rVV10", "program": "dft", "energy_above_hull_meV_per_atom": 31, "magnetic_order": "none"}, "notes_on_the_results": {"notes": ["Two bands meet at the valence top, to within 5 meV."]}, "run_times": {"this_property": ["r²SCAN+rVV10 single point with band energies, 6 runs (15 atoms, 25 k-points): from 10 s (bands at 17 k-points) to 77 s (bands at 320 k-points) on 16 vCPUs, summing to 4.1 min.", "BoltzTraP2, band interpolation and Boltzmann transport (15 atoms, 9 bands, 454 irreducible k-points): 9 s on 4 vCPUs (AMD EPYC).", "Together these used 66 vCPU-minutes."]}}